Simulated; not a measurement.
{"formula": "Ba2PdAg", "space_group": "P2_1/m", "property": "electric field gradients and quadrupole couplings", "method": {"name": "r²SCAN", "program": "our DFT code", "known_error": "In our tests on 74 crystals, 83 quadrupole couplings of various elements lay typically 10% from the measured ones, and within 25% four times in five, though small ones can be far off."}, "notes": ["The gradients are for atoms at rest. Vzz is the tensor's principal value of largest size. A coupling is the size of eQVzz/h, for the isotope's tabulated quadrupole moment Q (Stone, IAEA, INDC(NDS)-0833, 2021). A site's number counts its element's sites in the structure's order.", "The gradient at Pd is what is left of large parts that cancel. In our repeats of gradients over 0.3 × 10²¹ V/m² that passed our other checks, our DFT code's and VASP's sizes differed by over a quarter at 3 of 36 sites of Pd and 12 of 55 of Pt."], "caution": "Some of these results are doubtful; see the notes after them.", "structure": {"cell": {"a": 6.588, "b": 4.778, "c": 9.062, "beta": 110.4}, "sites": [["Ba", "2e", 0.2228, 0.25, 0.4378], ["Ba", "2e", 0.2317, 0.25, 0.9255], ["Pd", "2e", 0.6312, 0.25, 0.2833], ["Ag", "2e", 0.6408, 0.25, 0.7833]], "relaxed_in": "r²SCAN", "starting_structure": "a calculated one from the Open Quantum Materials Database"}, "values": {"sites": {"Ba1": {"Vzz_1e21_V_per_m2": -2.2, "asymmetry": 0.91, "Vzz_axis": "along c", "isotope": "137Ba", "quadrupole_coupling_size_MHz": 12.5, "highest_NQR_line_MHz": 7.08}, "Ba2": {"Vzz_1e21_V_per_m2": 3.22, "asymmetry": 0.95, "Vzz_axis": "towards a neighbouring Ag", "isotope": "137Ba", "quadrupole_coupling_size_MHz": 18.4, "highest_NQR_line_MHz": 10.5}, "Pd": {"Vzz_1e21_V_per_m2": 4.99, "asymmetry": 0.11, "isotope": "105Pd", "quadrupole_coupling_size_MHz": 79.7, "highest_NQR_line_MHz": 23.8}, "Ag": {"Vzz_1e21_V_per_m2": 8.06, "asymmetry": 0.48}}}, "ground_state": {"method": "r²SCAN", "program": "our DFT code", "energy_above_hull_meV_per_atom": 1, "magnetic_order": "none"}, "notes_on_the_results": {"notes": ["At Pd and Ag, a coarser mesh of k-points may change the gradient by up to a quarter, or by 0.04 × 10²¹ V/m² where it is small.", "Where the asymmetry is near 1, Vzz's sign and axis say little.", "The remaining notes are on the crystal's structure and ground state.", "Learned potentials relaxed some other structures of this formula and put them higher, and DFT didn't calculate them, so one may still be lower."]}, "run_times": {"this_property": ["Our DFT code, r²SCAN single point with electric field gradients, 2 runs (8 atoms): 20 s (770 k-points) and 43 s (1,500 k-points) on 16 vCPUs (AMD EPYC)."]}}